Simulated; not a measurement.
{"formula": "AgMgRuF6", "space_group": "P-31c", "property": "infrared spectrum", "method": {"name": "r²SCAN, from the harmonic vibrations at Γ and the Born charges, with those charges from Berry phases, and with the electronic permittivity in HSE06", "program": "dft", "known_error": "In our tests of r²SCAN on 200 measured infrared and Raman lines of 41 crystals, half of the frequencies were within 1.6% and nine in ten within 7%, soft ones worst, but no intensity was compared with a measurement; none of those tests was on a magnet."}, "notes": ["In our tests HSE06's electronic permittivity was 5% below the measured one in MnO, and 7 to 25% below PBEsol+U's in four oxides.", "By symmetry, the optical modes are 3A1g + 8Eg, seen in Raman spectra alone; 5A2u + 9Eu, seen in infrared spectra alone; and 4A1u + 5A2g, seen in neither.", "Only a few kinds of bond are examined in naming a mode's motion, so it may also stretch others.", "The lines are at their harmonic, transverse frequencies. Stability away from Γ wasn't calculated. Intensities are areas, averaged over directions and for a mole of the formula as it's written. A relative one has the largest as 100, and is null where symmetry forbids the line. Brackets give the direction of the field that is absorbed. Only the main shares of the kinetic energy are given.", "The remaining notes are on the crystal's structure and ground state.", "r²SCAN can choose the wrong magnetic order, or give one to a crystal that really has none."], "caution": "The crystal's structure or ground state is in some doubt; see the notes after the results.", "values": {"infrared_active_lines": 14, "strongest_line_cm-1": 437, "its_intensity_km_per_mol": 941, "total_intensity_km_per_mol": 2115, "highest_polar_longitudinal_frequency_cm-1": 574, "lines": [{"frequency_cm-1": 48, "symmetry": "Eg", "relative_intensity": null, "raman_active": true, "kinetic_energy": "F 48%, Ru 42%"}, {"frequency_cm-1": 72, "symmetry": "A2g", "relative_intensity": null, "raman_active": false, "kinetic_energy": "F 53%, Ru 42%"}, {"frequency_cm-1": 76, "symmetry": "Eu (⊥ c)", "relative_intensity": 0, "raman_active": false, "kinetic_energy": "Ag 98%"}, {"frequency_cm-1": 91, "symmetry": "A2u (∥ c)", "relative_intensity": 4, "raman_active": false, "kinetic_energy": "Ag 52%, F 39%"}, {"frequency_cm-1": 93, "symmetry": "Eu (⊥ c)", "relative_intensity": 5, "raman_active": false, "kinetic_energy": "Ag 68%, F 16%"}, {"frequency_cm-1": 113, "symmetry": "A1u", "relative_intensity": null, "raman_active": false, "kinetic_energy": "Ag 99%"}, {"frequency_cm-1": 123, "symmetry": "Eu (⊥ c)", "relative_intensity": 0, "raman_active": false, "kinetic_energy": "F 97%"}, {"frequency_cm-1": 133, "symmetry": "Eg", "relative_intensity": null, "raman_active": true, "kinetic_energy": "F 97%"}, {"frequency_cm-1": 172, "symmetry": "A2g", "relative_intensity": null, "raman_active": false, "kinetic_energy": "F 44%, Ru 34%, Mg 23%"}, {"frequency_cm-1": 177, "symmetry": "A2u (∥ c)", "relative_intensity": 0, "raman_active": false, "kinetic_energy": "F 47%, Ru 36%, Mg 16%"}, {"frequency_cm-1": 195, "symmetry": "A2g", "relative_intensity": null, "raman_active": false, "kinetic_energy": "F 75%, Mg 23%"}, {"frequency_cm-1": 198, "symmetry": "A2u (∥ c)", "relative_intensity": 0, "raman_active": false, "kinetic_energy": "F 56%, Mg 28%, Ag 16%"}, {"frequency_cm-1": 205, "symmetry": "Eu (⊥ c)", "relative_intensity": 4, "raman_active": false, "kinetic_energy": "F 90%"}, {"frequency_cm-1": 212, "symmetry": "Eg", "relative_intensity": null, "raman_active": true, "kinetic_energy": "F 91%"}, {"frequency_cm-1": 220, "symmetry": "A1u", "relative_intensity": null, "raman_active": false, "kinetic_energy": "F 100%"}, {"frequency_cm-1": 223, "symmetry": "A1g", "relative_intensity": null, "raman_active": true, "kinetic_energy": "F 100%"}, {"frequency_cm-1": 263, "symmetry": "Eg", "relative_intensity": null, "raman_active": true, "kinetic_energy": "F 86%"}, {"frequency_cm-1": 266, "symmetry": "Eu (⊥ c)", "relative_intensity": 0, "raman_active": false, "kinetic_energy": "F 91%"}, {"frequency_cm-1": 282, "symmetry": "Eg", "relative_intensity": null, "raman_active": true, "kinetic_energy": "F 63%, Mg 22%, Ru 15%"}, {"frequency_cm-1": 287, "symmetry": "Eu (⊥ c)", "relative_intensity": 6, "raman_active": false, "kinetic_energy": "F 51%, Mg 30%, Ru 18%"}, {"frequency_cm-1": 348, "symmetry": "Eg", "relative_intensity": null, "raman_active": true, "kinetic_energy": "F 99%", "motion": "stretches Ru–F"}, {"frequency_cm-1": 359, "symmetry": "Eu (⊥ c)", "relative_intensity": 6, "raman_active": false, "kinetic_energy": "F 97%"}, {"frequency_cm-1": 371, "symmetry": "A2u (∥ c)", "relative_intensity": 3, "raman_active": false, "kinetic_energy": "F 58%, Mg 42%", "motion": "stretches Mg–F"}, {"frequency_cm-1": 374, "symmetry": "A2g", "relative_intensity": null, "raman_active": false, "kinetic_energy": "F 60%, Mg 38%", "motion": "stretches Mg–F"}, {"frequency_cm-1": 398, "symmetry": "A1g", "relative_intensity": null, "raman_active": true, "kinetic_energy": "F 100%", "motion": "stretches Mg–F"}, {"frequency_cm-1": 398, "symmetry": "A1u", "relative_intensity": null, "raman_active": false, "kinetic_energy": "F 99%", "motion": "stretches Mg–F"}, {"frequency_cm-1": 433, "symmetry": "Eg", "relative_intensity": null, "raman_active": true, "kinetic_energy": "F 52%, Mg 45%", "motion": "stretches Mg–F"}, {"frequency_cm-1": 437, "symmetry": "Eu (⊥ c)", "relative_intensity": 100, "raman_active": false, "kinetic_energy": "F 55%, Mg 40%", "motion": "stretches Mg–F"}, {"frequency_cm-1": 474, "symmetry": "Eg", "relative_intensity": null, "raman_active": true, "kinetic_energy": "F 65%, Ru 31%", "motion": "stretches Ru–F"}, {"frequency_cm-1": 481, "symmetry": "Eu (⊥ c)", "relative_intensity": 49, "raman_active": false, "kinetic_energy": "F 68%, Ru 27%", "motion": "stretches Ru–F"}, {"frequency_cm-1": 490, "symmetry": "A2u (∥ c)", "relative_intensity": 47, "raman_active": false, "kinetic_energy": "F 68%, Ru 24%", "motion": "stretches Ru–F"}, {"frequency_cm-1": 514, "symmetry": "A1g", "relative_intensity": null, "raman_active": true, "kinetic_energy": "F 100%", "motion": "stretches Ru–F"}, {"frequency_cm-1": 514, "symmetry": "A1u", "relative_intensity": null, "raman_active": false, "kinetic_energy": "F 100%", "motion": "stretches Ru–F"}, {"frequency_cm-1": 559, "symmetry": "A2g", "relative_intensity": null, "raman_active": false, "kinetic_energy": "F 67%, Ru 21%", "motion": "stretches Ru–F"}]}, "structure": {"cell": {"a": 5.303, "c": 10.367}, "sites": [["Ag", "2b", 0, 0, 0], ["Mg", "2c", "1/3", "2/3", 0.25], ["Ru", "2d", "2/3", "1/3", 0.25], ["F", "12i", 0.0013, 0.3579, 0.1488]], "relaxed_in": "r²SCAN", "starting_structure": "a calculated one from the Alexandria database"}, "ground_state": {"method": "r²SCAN", "program": "dft", "energy_above_hull_meV_per_atom": 64, "magnetic_order": "ferromagnetic", "kind_of_order_is_decided_in_this_method": false}, "notes_on_the_results": {"notes": ["The Born charges, as means over directions and each element's atoms, are 1.39 for Ag, 2.05 for Mg, 2.87 for Ru and −1.05 for F. A line's dipole needn't follow from the mean Born charges, since their principal values run from 1.43 to 2.36 for Mg and from −1.79 to −0.51 for F.", "The remaining notes are on the crystal's structure and ground state.", "The magnetic order is undecided, since the lowest states are too close to rank with confidence.", "The gap depends on the order: in r²SCAN and on the same k-points, another state, with opposed spins and no net moment, has a gap that is 0.07 eV wider.", "Without a U, the gap in r²SCAN of a compound with moments on an open d shell can be several times too narrow.", "The ground state leaves out spin–orbit coupling, which is strong on Ru, and can change or remove the moments, and with them the order and any gap."]}, "run_times": {"this_property": ["r²SCAN finite-difference Γ-point phonons with their ground state (18 atoms, 196 k-points, spin-polarised): 4.0 min on 16 vCPUs (AMD EPYC).", "r²SCAN single point with Berry-phase polarisation, 10 runs (18 atoms, 196 k-points, spin-polarised): 12 s to 1.9 min each on 16 vCPUs, summing to 10 min.", "HSE06 single point (18 atoms, 48 k-points, spin-polarised): 94 s on 16 vCPUs (Intel Xeon).", "HSE06 DFPT permittivity and Born charges with their ground state (18 atoms, 48 k-points, further k-points of its own for the field's response, spin-polarised): 6.0 min on 32 vCPUs (Intel Xeon).", "Together these used 7.5 vCPU-hours."]}}